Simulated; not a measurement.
{"formula": "Ni3In", "space_group": "P6_3/mmc", "property": "magnetocrystalline anisotropy and orbital moments", "method": {"name": "r²SCAN with spin–orbit coupling, in the projected form, by second variation, summed by tetrahedra, without the spins' canting", "program": "dft", "known_error": "On 20 ferromagnetic metals in our tests, given their measured structures and orders, it had the measured easy direction for 16 and the anisotropy constant within a factor of two for 10, but another order can reverse its sign. r²SCAN has no unique form for spins that can tilt. On 60 random magnets with small cells, in the DFT code but with smearing, older PAW data and coarser k-meshes, the spin–orbit part in its multicollinear form, which we trust less, differed from the projected form's by a median of 21%, and had the other sign for 6."}, "notes": ["The anisotropy is for 0 K, and includes the dipolar energy. We haven't tested the orbital moments against measurements."], "caution": "The crystal's structure or ground state is in some doubt; see the notes after the results.", "structure": {"cell": {"a": 5.298, "c": 4.176}, "sites": [["Ni", "6h", 0.844, 0.688, 0.25], ["In", "2c", "1/3", "2/3", 0.25]], "relaxed_in": "r²SCAN", "starting_structure": "a calculated one from the Materials Project"}, "values": {"anisotropy_constant_MJ_per_m3": 0.42, "anisotropy_energy_meV_per_magnetic_atom": 0.044, "easy_axis": "[210]", "hard_axis": "c", "direction_is_clear_of_the_k_point_error": true, "orbital_moments_μB": {"spins along [210]": {"Ni": 0.03}, "spins along b": {"Ni": 0.03}}}, "ground_state": {"method": "r²SCAN", "program": "dft", "energy_above_hull_meV_per_atom": 51, "magnetic_order": "antiferromagnetic"}, "notes_on_the_results": {"notes": ["In the calculated order, spins are parallel out to 2.53 Å, and opposed in 2/3 of the Ni–Ni pairs at 2.82 Å and in none at 3.54 Å. The real crystal's pattern can be another.", "Spin–orbit coupling is added to the collinear state by second variation. In r²SCAN the spin moments within atomic spheres are Ni ±0.43 and ±0.39 μB.", "The easiest direction is [210]. Spins along b cost 0.044 meV per magnetic atom more, and along c, the hardest, 0.062. The barrier between the first two is K = 0.42 MJ/m³, to within about 0.04 from the k-points and how they are summed. The order has less symmetry than the crystal, and this is for the domain whose spins are reversed by the shortest step along [110] and kept by that along b.", "In meV per magnetic atom, the energy along b less that along [210] is made of +0.043 from spin–orbit coupling in second variation with smearing, +0.004 from removing the smearing and −0.002 from the dipolar fields between the atoms (without a sample's shape). Half the change in each element's spin–orbit energy is Ni +0.036, In +0.006. That splits what two elements cause together equally between them, and would add up to the first part if second order were exact.", "Orbital moments are means over a site's atoms, projected on orthogonalised (Löwdin) atomic orbitals, in second variation, and positive where parallel to the atom's spin.", "The dipolar part is summed over the spin density of the run without spin–orbit coupling. It leaves out each atom's field on itself, taking an atom to be all the points that lie nearest to it.", "In its projected form, r²SCAN sees the spin density only along the direction that is being tested, so a tilt of the spins away from that direction has no exchange field. Symmetry lets the spins cant when they lie along some of these directions. The projected form leaves out the energy of that canting, which can exceed the whole anisotropy, and reverse its sign.", "The finest k-mesh has 1,728 points. The directions' energies are summed on it by tetrahedra, which have no smearing but converge more slowly with the k-mesh. The density, the spin and orbital moments and the elements' shares have a Gaussian smearing of 0.1 eV. The PAW data and the cutoff, of 528 eV, are the defaults of the DFT code.", "The remaining notes are on the crystal's structure and ground state.", "DFT often gives a metal weak moments that the real one lacks, so this one's may not be real.", "In its magnetic order, a distortion strains the crystal by up to 0.3% and shifts atoms by up to 0.01 Å, which is averaged out in the structure that is given."]}, "run_times": {"this_property": ["r²SCAN single point (16 atoms, 216 k-points, spin-polarised): 32 s on 8 vCPUs (Intel Xeon).", "NumPy and SciPy, dipolar sum over the spin density: 5 s on 8 vCPUs (Intel Xeon).", "r²SCAN single point with force-theorem magnetic anisotropy, continued from the converged state (16 atoms, 216 k-points, 1,728-point k-mesh for the non-self-consistent bands, spin-polarised): 9.1 min on 8 vCPUs (Intel Xeon).", "Together these used 77 vCPU-minutes."]}}